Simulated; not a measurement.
{"formula": "CaIr2As2", "space_group": "P4/nmm", "property": "plasma frequency and Fermi velocity", "method": {"name": "r²SCAN", "program": "The DFT code and BoltzTraP2 26.3.1", "known_error": "In our tests on 28 metals, its plasma frequencies missed the measured ones by 13% in the median and were mostly too high, most of all in the magnets Fe and FeSn, at 1.7 and 2.6 times the measured."}, "notes": ["BoltzTraP2 interpolated the bands from 288 irreducible k-points. The sums over the Fermi surface are at 300 K, without spin–orbit coupling. The plasma frequency is Drude's, unscreened. All electrons are taken to have one mean free path λ, which isn't calculated. Correlations that make electrons heavier are left out."], "caution": "The crystal's structure or ground state is in some doubt; see the notes after the results.", "structure": {"origin_choice": 2, "cell": {"a": 4.248, "c": 9.976}, "sites": [["Ca", "2c", 0.25, 0.25, 0.2565], ["Ir", "2a", 0.75, 0.25, 0], ["Ir", "2c", 0.25, 0.25, 0.6198], ["As", "2b", 0.75, 0.25, 0.5], ["As", "2c", 0.25, 0.25, 0.8625]], "relaxed_in": "r²SCAN", "starting_structure": "a calculated one from the Alexandria database"}, "values": {"plasma_frequency_eV": 3.83, "rms_fermi_velocity_1e5_m_per_s": 5.42, "resistivity_times_mean_free_path_1e-16_ohm_m2": 19.3, "lowest_plasma_frequency_eV": 1.97, "highest_plasma_frequency_eV": 4.49, "resistivity_times_mean_free_path_along_best_axis_1e-16_ohm_m2": 14.4, "resistivity_times_mean_free_path_along_worst_axis_1e-16_ohm_m2": 61.0}, "ground_state": {"method": "r²SCAN", "program": "dft", "energy_above_hull_meV_per_atom": 70, "magnetic_order": "none"}, "notes_on_the_results": {"notes": ["The plasma frequency is 4.49 eV in the ab plane and 1.97 along c, with a root mean square of 3.83. On their own k-mesh, these sums have 0.34 states per eV and atom at the Fermi level.", "The resistivity times λ is 14.4 × 10⁻¹⁶ Ω m² in the ab plane and 61.0 along c, with a harmonic mean of 19.3.", "The remaining notes are on the crystal's structure and ground state.", "Another structure of this formula, one built by analogy with a form of CaIr₂P₂, in space group P3_221, lies 12 meV per atom below the crystal."]}, "run_times": {"this_property": ["r²SCAN single point with band energies (10 atoms, 256 k-points, bands at 50 k-points): 27 s on 4 vCPUs (Intel Xeon).", "r²SCAN single point with band energies, 4 runs (10 atoms, 256 k-points): from 11 s (bands at 126 k-points) to 32 s (bands at 320 k-points) on 16 vCPUs (Intel Xeon), summing to 80 s.", "BoltzTraP2, band interpolation and Boltzmann transport, 3 runs (10 atoms, 8 bands): from 6 s (50 irreducible k-points) to 7 s (288 irreducible k-points) on 4 vCPUs (AMD EPYC), summing to 19 s.", "Together these used 24 vCPU-minutes."]}}